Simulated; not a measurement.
{"formula": "C10H13AgO2S2", "space_group": "P-1", "property": "Bader charges", "method": {"name": "r²SCAN+rVV10, with Bader's analysis of the density", "program": "our DFT code", "known_error": "In our tests on over 100 crystals, our DFT code's and VASP's mean charges of an element differed by 0.01 e in the median, and by about 0.3 e at most, in perchlorates, where our DFT code's match a calculation with all the electrons."}, "notes": ["Sites are numbered by element in the order of the structure's list, and are given only where an element's atoms differ by 0.05 e or more.", "A Bader charge is not an oxidation state: in a salt it's usually smaller, and in an alloy it also counts how the atoms share the space.", "Our own script averages the atoms' charges, and gives any maximum of the density on a bond between two like atoms of a non-metal or metalloid to those atoms.", "The remaining notes are on the crystal's structure and ground state.", "r²SCAN+rVV10 puts Cu's and Ag's filled d levels too high, so such a compound's gap is typically 0.6 to 1.1 eV too narrow, and can close."], "values": {"mean_charges_e": {"Ag": 0.54, "H": 0.07, "C": 0.09, "O": -1.25, "S": 0.03}, "charges_of_unlike_sites_e": {"H1": 0.04, "H2": 0.06, "H3": 0.07, "H4": 0.11, "H5": 0.06, "H6": 0.05, "H7": 0.08, "H8": 0.12, "H9": 0.06, "H10": 0.06, "H11": 0.13, "H12": 0.08, "H13": 0.04, "C1": -0.03, "C2": -0.04, "C3": 1.71, "C4": -0.02, "C5": -0.04, "C6": -0.18, "C7": -0.15, "C8": -0.04, "C9": -0.04, "C10": -0.22}, "mean_basin_volumes_Å3": {"Ag": 19.9, "H": 6.5, "C": 10.5, "O": 15.7, "S": 22.6}}, "structure": {"cell": {"a": 6.802, "b": 7.504, "c": 12.241, "alpha": 77.03, "beta": 86.63, "gamma": 74.23}, "sites": [["Ag", "2i", 0.085, 0.1521, 0.4577], ["H", "2i", 0.0948, 0.2737, 1.0113], ["H", "2i", 0.1577, 0.2046, 0.8211], ["H", "2i", 0.1513, 0.3852, 0.1768], ["H", "2i", 0.1909, 0.3939, 0.6376], ["H", "2i", 0.2418, 0.7169, 0.8988], ["H", "2i", 0.3031, 0.5149, 0.5191], ["H", "2i", 0.338, 0.1622, 0.2133], ["H", "2i", 0.4091, 0.9262, 0.6281], ["H", "2i", 0.4135, 0.3788, 0.1584], ["H", "2i", 0.451, 0.8454, 0.1894], ["H", "2i", 0.4333, 0.8075, 0.5146], ["H", "2i", 0.4559, 0.3821, 0.6401], ["H", "2i", 0.5162, 0.7781, -0.0009], ["C", "2i", 0.0257, 0.751, 0.0327], ["C", "2i", 0.0102, 0.2104, 0.861], ["C", "2i", 0.1055, 0.8639, 0.3113], ["C", "2i", 0.1431, 0.8235, 0.196], ["C", "2i", 0.2151, 0.746, 0.9821], ["C", "2i", 0.3056, 0.4718, 0.6104], ["C", "2i", 0.3046, 0.3139, 0.2099], ["C", "2i", 0.3326, 0.8191, 0.1446], ["C", "2i", 0.3686, 0.7804, 0.0383], ["C", "2i", 0.4401, 0.7884, 0.6056], ["O", "2i", 0.0665, 0.1432, 0.6448], ["O", "2i", 0.2448, 0.9038, 0.3567], ["S", "2i", 0.2391, 0.6816, 0.6678], ["S", "2i", 0.3062, 0.3529, 0.3496]], "relaxed_in": "r²SCAN+rVV10", "starting_structure": "a measured one from the Crystallography Open Database"}, "ground_state": {"method": "r²SCAN+rVV10", "program": "our DFT code", "energy_above_hull_meV_per_atom": 154, "magnetic_order": "none"}, "notes_on_the_results": {"notes": ["The basins leave out 2% of the cell, where the density is under 0.001 electrons per bohr³."]}, "run_times": {"this_property": ["Our DFT code, r²SCAN+rVV10 single point with Bader charges (56 atoms, 90 k-points): 25 s on 16 vCPUs (AMD EPYC)."]}}